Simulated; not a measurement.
{"formula": "Mg6TiO8", "space_group": "Fm-3m", "property": "point defect", "of": {"defect": "interstitial Ti"}, "method": {"name": "DD-RSH-CAM supercell at one k-point, with the atoms held where r²SCAN left them after a search in PBEsol, and corrected for its size", "program": "VASP 6.6.1, with our DFT code for the band gap and the permittivities, and pydefect 0.10.1 for the correction", "known_error": "This sort of defect wasn't checked systematically, but donors' levels deeper than 0.1 eV were 0.4 eV from measured ones on average, and anion vacancies' 0.2 eV."}, "notes": ["VASP then ran DD-RSH-CAM on five of the defect's structures and on the perfect cell, with the atoms held. Those are the states that were stable in r²SCAN or might become so, with any other spin that lay lowest in PBEsol but that neither of the two could hold, and the hybrid hasn't tested any other charge. The valence-band top is the perfect cell's highest level, moved by r²SCAN's step from its k-point to the true top, and the gap of 7.8 eV is DD-RSH-CAM's by our DFT code. DD-RSH-CAM's share of exact exchange falls from 100% at short range to 30% at long range, which is the inverse of the crystal's electronic permittivity, and is half way between at 0.3 Å. Where a band edge is made of d levels whose shell isn't full, DD-RSH-CAM's gap can be far too wide: by 1 to 3 eV in the monoxides from MnO to NiO (Liu et al., 2020, J. Phys.: Condens. Matter 32, 015502). In our tests it is 0.7 eV too wide in TiO₂, whose shell is empty, and in LiCoO₂, whose cobalt has no moment, it is 6.5 eV where HSE06 gives 4.2.", "Only its likeliest places were calculated, so a lower one may have been missed.", "The remaining notes are on the crystal's structure and ground state.", "In a wide-gap oxide of Ti, V, Nb, Ta, Mo or W, the gap in r²SCAN is typically 0 to 15% below the measured edge of absorption, by our tests."], "caution": "Some of these results are doubtful; see the notes after them.", "structure": {"cell": {"a": 8.427}, "sites": [["Mg", "24d", 0, 0.25, 0.25], ["Ti", "4a", 0, 0, 0], ["O", "8c", 0.25, 0.25, 0.25], ["O", "24e", 0.2319, 0, 0]], "relaxed_in": "r²SCAN", "starting_structure": "a calculated one, made by putting other elements into a structure from the Materials Project or the Crystallography Open Database and relaxing it with the learned potential PET-OMat"}, "values": {"stable_charges": null, "transition_levels": null}, "ground_state": {"method": "r²SCAN", "program": "our DFT code", "energy_above_hull_meV_per_atom": 32, "magnetic_order": "none"}, "notes_on_the_results": {"notes": ["Charges from +4 to −2 were calculated, in a supercell of 90 atoms whose images lie 10.3 Å apart. There, at one mean-value k-point, away from Γ, VASP relaxed 19 defect structures with PBEsol, and then, with r²SCAN, the best at each charge that the defect held. A relaxation stops, often at its first step in the second functional, once it is predicted to gain under 4 meV more in the first or 8 meV in the second, and that gain is counted. One that runs out of steps may have up to 50 meV left. The size correction (after Kumagai and Oba) uses a static permittivity of 11.9.", "Its levels in DD-RSH-CAM aren't settled, since not every run finished soundly.", "Counting from the valence-band top, the study from r²SCAN's energies, in HSE06's gap of 5.5 eV, has (+4/+3) at 3.72 eV; (+3/+2) at 4.03 eV; (+2/−2) unsettled at 5.11 eV. That puts (+4/+3) 1.75 eV and (+3/+2) 1.44 eV below HSE06's conduction-band bottom. Not all of that study's levels are settled.", "These further numbers aren't settled. By DD-RSH-CAM's own states, at +4, +3, +2 and +1, (+4/+3) lies 3.69 eV below the conduction-band bottom, and (+3/+1) lies 2.26 eV below the conduction-band bottom."]}, "run_times": {"this_property": ["Our DFT code, r²SCAN DFPT permittivity and Born charges with their ground state (15 atoms, 4×4×4 k-mesh, further k-points of its own for the field's response): 9 s on 4 vCPUs (AMD EPYC).", "Our DFT code, RPA@r²SCAN dielectric matrix at one q-point with its ground state (15 atoms, 4 k-points, 1,343 empty bands, 150 eV screening cutoff): 11 s on 16 vCPUs (AMD EPYC).", "Our DFT code, DD-RSH-CAM single point (15 atoms, 4×4×4 k-mesh): 15 s on 16 vCPUs (AMD EPYC).", "Our DFT code, DD-RSH-CAM's screened stand-in single point with band energies (15 atoms, 4×4×4 k-mesh, bands at 1 k-point): 23 s on 16 vCPUs (AMD EPYC).", "Our DFT code, r²SCAN single point (15 atoms, 4×4×4 k-mesh): 7 s on 4 vCPUs (AMD EPYC).", "Our DFT code, HSE06 single point with band energies (15 atoms, 4×4×4 k-mesh, bands at 1 k-point): 16 s on 16 vCPUs (AMD EPYC).", "Our DFT code, r²SCAN single point with band energies (15 atoms, 5×5×5 k-mesh, bands at 4 k-points): 6 s on 4 vCPUs (AMD EPYC).", "Our DFT code, r²SCAN DFPT Γ-point phonons, permittivity and Born charges with their ground state (15 atoms, 4×4×4 k-mesh, further k-points of its own for the field's response): 20 s on 16 vCPUs (AMD EPYC).", "pydefect, finite-size charge corrections, 24 runs: 2 to 3 s each on 4 vCPUs, summing to 54 s.", "Its runs, timed or not, include those on the perfect crystal, and the semilocal search for the defect's structures."]}}